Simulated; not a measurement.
{"formula": "La4Cu3Sb8", "space_group": "I-42m", "property": "relaxed structure and formation energy", "method": {"name": "r²SCAN+rVV10", "program": "dft"}, "notes": ["A learned potential took the relaxation's first steps, and DFT finished it. No distortion of lower symmetry was looked for, except any that an order of spins or orbitals brings, so the crystal may be unstable against one.", "The values with spin–orbit coupling rest on a further run, with no atom moved. All the others leave it out.", "The hull is built from a list of measured and predicted phases of these elements, in the same method. Most of those were relaxed by a learned potential and then loosely by DFT, which in a few left the potential's cell as it was.", "In our tests the cohesive energies of 22 transition metals missed by 0.4 eV per atom on average, and a compound carries its elements' errors in proportion.", "The states at the Fermi level are averaged over about 0.1 eV.", "A label such as Cu1 counts that element's sites, in the structure's order.", "The formation energy is relative to double hcp La, fcc Cu and rhombohedral Sb.", "Our list of phases has no other structure of this formula, so none was compared.", "The relaxed crystal is itself among the listed phases, one from the Materials Project."], "values": {"formation_energy_eV_per_atom": -0.886, "energy_above_hull_meV_per_atom": 0, "cohesive_energy_eV_per_atom": 4.33, "band_gap_eV": 0.0, "states_at_fermi_level_per_eV_per_atom": 0.34, "unenhanced_sommerfeld_coefficient_mJ_per_K2_per_mol_of_atoms": 0.81, "density_g_per_cm3": 7.29, "volume_Å3_per_atom": 26.12, "magnetic_order": "none", "formation_energy_with_spin_orbit_eV_per_atom": -0.89, "band_gap_with_spin_orbit_eV": 0.0, "states_at_fermi_level_with_spin_orbit_per_eV_per_atom": 0.33, "dimensions_of_bonding": 3, "is_polar": false, "nearest_neighbours_Å": {"Cu–Sb": 2.6, "Sb–Sb": 3.13, "La–Cu": 3.27}, "neighbours": {"La": "3 Cu at 3.27 Å and 8 Sb at 3.28 to 3.42 Å [1 more Sb at 3.78 Å]", "Cu1": "4 Sb at 2.62 Å, 4 Cu at 3.13 Å and 4 La at 3.27 Å", "Cu2": "4 Sb at 2.60 Å, 2 Cu at 3.13 Å and 4 La at 3.27 Å", "Sb1": "4 Sb at 3.13 Å and 4 La at 3.41 Å", "Sb2": "4 Sb at 3.13 Å and 4 La (2 at 3.40 and 2 at 3.42 Å)", "Sb3": "3 Cu (2 at 2.60 and 1 at 2.62 Å) and 4 La (2 at 3.28 and 2 at 3.31 Å) [1 more La at 3.78 Å]"}, "lowest_mixture_of_other_formulas": [{"formula": "LaCuSb2", "space_group": "P4/nmm", "share_of_atoms": 0.8, "formation_energy_eV_per_atom": -0.844, "structure_is_from": "the Materials Project"}, {"formula": "LaSb2", "space_group": "Cmce", "share_of_atoms": 0.2, "formation_energy_eV_per_atom": -1.043, "structure_is_from": "the Materials Project"}], "energy_above_that_mixture_meV_per_atom": -2}, "structure": {"cell": {"a": 6.253, "c": 20.037}, "sites": [["La", "8i", 0.2491, 0.2491, 0.1205], ["Cu", "2a", 0, 0, 0], ["Cu", "4c", 0, 0.5, 0], ["Sb", "4d", 0, 0.5, 0.25], ["Sb", "4e", 0, 0, 0.2499], ["Sb", "8i", 0.2469, 0.2469, 0.4318]], "relaxed_in": "r²SCAN+rVV10", "before_relaxation": {"source": "a calculated one from the Materials Project", "space_group": "I-42m", "cell": {"a": 6.284, "c": 20.114}, "sites": [["La", "8i", 0.2498, 0.2498, 0.1207], ["Cu", "2a", 0, 0, 0], ["Cu", "4c", 0, 0.5, 0], ["Sb", "4d", 0, 0.5, 0.25], ["Sb", "4e", 0, 0, 0.2499], ["Sb", "8i", 0.2474, 0.2474, 0.432]]}}, "notes_on_the_results": {"notes": ["No lower state came from starting with parallel spins."], "on_the_method": {"known_error": "On compounds with a large volume per atom in our tests, it missed measured formation enthalpies by 0.06 eV per atom and volumes by 1.7% on average. Its competing phases and elements may have used any of our builds. Put on one zero, their energies agreed within 0.13 meV per atom in nine of ten, but about one magnetic run in fifty ended in another state."}}, "run_times": {"relaxation_and_ground_state": ["r²SCAN+rVV10 single point, 2 runs (15 atoms): 20 s (100 k-points, light settings) and 29 s (32 k-points, spin-polarised) on 4 vCPUs (AMD EPYC).", "r²SCAN+rVV10 single point, 3 runs (15 atoms): from 9 s (100 k-points, spin-polarised, light settings) to 14 s (243 k-points) on 16 vCPUs (AMD EPYC), summing to 33 s.", "r²SCAN+rVV10 relaxation, 2 runs (15 atoms): 17 s (243 k-points, 4 steps) and 20 s (100 k-points, 5 steps) on 16 vCPUs (AMD EPYC).", "r²SCAN+rVV10 single point with band energies (15 atoms, 147 k-points, bands at 60 k-points): 21 s on 16 vCPUs (AMD EPYC).", "r²SCAN+rVV10 single point with density of states (15 atoms, 75 k-points, 600-point k-mesh for the density of states): 26 s on 16 vCPUs (AMD EPYC).", "r²SCAN+rVV10+SOC single point with density of states (15 atoms, 75 k-points, 600-point k-mesh for the density of states): 79 s on 16 vCPUs (AMD EPYC).", "Together these used 56 vCPU-minutes."]}}